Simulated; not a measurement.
{"formula": "NaVSi2O6", "space_group": "C2/c", "property": "relaxed structure and ground state", "method": {"name": "PBE+U (U = 2.4 eV on V)", "program": "dft", "in_general": "The crystal is relaxed with density functional theory in a plane-wave PAW code, using PBE+U, with spin. That is PBE, a GGA functional, with Dudarev's U of 2.4 eV on V, 2.8 eV on Cr, 3.9 eV on Mn, 3.5 eV on Fe, 3.32 eV on Co, 6.2 eV on Ni, 4.38 eV on Mo and 6.2 eV on W. DFT starts from a learned potential's guess (PET-MAD or PET-OMat) where that lies near the starting structure, and from the starting structure too where the guess goes far. A few collinear magnetic orders are tried wherever a moment survives, and the relaxation keeps the starting symmetry unless such an order, or an order of the orbitals, lowers it. All this is at 0 K, for perfectly ordered crystals, without zero-point energy, spin–orbit coupling or long-range dispersion forces. Each U acts on the metal's d orbitals, made orthogonal to its neighbours' orbitals. The values are those that Wang et al. use (2021, Sci. Rep. 11, 15496), but we refitted V's, Cr's and Fe's to measured enthalpies, since theirs act on other orbitals and are too strong on these. With a U the d electrons can settle in several states. So where a magnetic ion's electrons have a choice of orbitals, or a magnet has little or no gap, the DFT code searches for the lowest state within the cell. Where its orbitals have less symmetry than the crystal, the atoms are free to follow.", "caveats": ["The reference energies of O₂, F₂, Cl₂ and each metal with a U, and most values of U, were fitted to measured formation enthalpies, which may have included this crystal's."]}, "caution": "Some of these results are doubtful; see the notes after them.", "structure": {"cell": {"a": 9.782, "b": 8.825, "c": 5.369, "beta": 106.85}, "sites": [["Na", "4e", 0, 0.1998, 0.25], ["V", "4e", 0, 0.5949, 0.25], ["Si", "8f", 0.2087, 0.0905, 0.7597], ["O", "8f", 0.116, 0.4197, 0.1471], ["O", "8f", 0.1369, 0.2558, 0.6934], ["O", "8f", 0.1485, 0.0082, 0.9848]], "relaxed_in": "PBE+U (U = 2.4 eV on V)", "starting_structure": "a measured one from the Crystallography Open Database", "before_relaxation": {"space_group": "C2/c", "cell": {"a": 9.634, "b": 8.741, "c": 5.296, "beta": 106.9}, "sites": [["Na", "4e", 0, 0.1986, 0.25], ["V", "4e", 0, 0.5949, 0.25], ["Si", "8f", 0.2082, 0.0906, 0.7608], ["O", "8f", 0.1153, 0.4205, 0.144], ["O", "8f", 0.139, 0.2569, 0.6946], ["O", "8f", 0.1476, 0.0092, 0.9868]]}}, "values": {"volume_Å3_per_atom": 11.09, "density_g_per_cm3": 3.39, "formation_energy_eV_per_atom": -2.839, "band_gap_eV": 1.91, "least_direct_gap_eV": 1.92, "magnetic_order": "antiferromagnetic", "net_spin_moment_μB_per_formula_unit": 0.0, "largest_atomic_spin_moment_μB": 1.52}, "measured": ["Measured at 296 K: a = 9.634 Å, b = 8.741 Å, c = 5.296 Å and β = 106.90° (Ohashi et al., Acta Crystallographica C, 1994; COD 2010143). The relaxed volume is 4.0% larger. In the measured cell, the relaxed fractional coordinates put every atom within 0.03 Å of its measured place."], "notes_on_the_results": {"notes": ["Relaxed NaVSi₂O₆: space group C2/c, 20 atoms in the primitive cell, 11.09 Å³ per atom, 3.39 g/cm³", "Neighbours: Na has 8 O (6 at 2.39 to 2.45 and 2 at 2.86 Å). V has 6 O (2 at 1.96, 2 at 2.08 and 2 at 2.11 Å) [VO₆ octahedron, angles 82 to 96°]. Si has 4 O at 1.61 to 1.67 Å [SiO₄ tetrahedron, angles 105 to 118°]. O1 has 1 Si at 1.64 Å, 2 V at 2.08 and 2.11 Å and 1 Na at 2.39 Å. O2 has 1 Si at 1.61 Å, 1 V at 1.96 Å (Si–O–V 148°) and 1 Na at 2.42 Å. O3 has 2 Si at 1.66 and 1.67 Å (140° apart) and 2 Na at 2.45 and 2.86 Å. The shortest Na–Si distance is 3.06 Å, Si–Si 3.12 Å, V–V 3.16 Å, Na–V 3.24 Å and V–Si 3.27 Å.", "Formation energy: −2.839 eV per atom, from bcc Na (space group Im-3m), V's fitted energy, Si (space group Fd-3m) and O₂'s fitted energy.", "Magnetism: antiferromagnetic, with no net moment. Spins are opposed in all of the V–V pairs at 3.16 Å. The spins form alternating (001) layers, 2.6 Å apart. The moments within atomic spheres, whose radii are about 0.4 of each atom's shortest bond and so grow with it, are V ±1.52 μB.", "This is the lowest state found from 11 collinear starts. On the structure relaxed from parallel spins, rougher runs with fewer k-points give the states these energies in meV per V, by the share of V–V pairs that are opposed: this order (all at 3.18 Å and all at 5.55 Å), −4.3; all at 3.18 Å and half at 5.55 Å, −4.1; all at 3.18 Å and none at 5.55 Å, −3.9; half at 3.18 Å and half at 5.55 Å, −2.2; parallel, 0. With each relaxed and with the full k-points, this state lies 5.8 meV per V below parallel spins. The list leaves out further states, from −1.9 up.", "Occupations of the d shells' natural orbitals, out of 1 for each spin, with U = 2.4 eV on V: V, majority 0.99 × 2, 0.26, 0.21, 0.13 and minority 0.22, 0.18, 0.10, 0.07, 0.06.", "These electrons may settle in several states, and this is the lowest that a search found in this cell.", "Band gap (PBE+U): 1.91 eV, indirect, from the zone-boundary point k = (0.5, 0.5, 0) to the zone-boundary point k = (1, 0, 0). The least direct gap is 1.92 eV, at the zone-boundary point k = (1, 0, 0). Here k is in the reciprocal axes of the conventional cell."]}, "run_times": {"this_calculation": ["PBE+U single point, 12 runs: from 4 s (20 atoms, 30 k-points, light settings) to 12 s (40 atoms, 16 k-points, spin-polarised, light settings) on 4 vCPUs (AMD EPYC), summing to 99 s.", "PBE+U single point, 8 runs (spin-polarised): from 6 s (40 atoms, 16 k-points, light settings) to 15 s (20 atoms, 168 k-points) on 16 vCPUs (AMD EPYC), summing to 74 s.", "PBE+U search for the lowest filling of the orbitals, 2 runs (20 atoms, 12 k-points, spin-polarised, light settings): 5 to 58 s each on 4 vCPUs (AMD EPYC).", "PBE+U relaxation, 2 runs (20 atoms, 45 k-points, spin-polarised): 21 s (6 steps) and 29 s (7 steps) on 16 vCPUs (AMD EPYC).", "PBE+U single point with band energies, 2 runs (20 atoms, 168 k-points, spin-polarised): 25 s (bands at 33 k-points) and 33 s (bands at 106 k-points) on 16 vCPUs.", "Together these used 59 vCPU-minutes."]}}